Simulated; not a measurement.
{"formula": "ZnGaAlSe4", "space_group": "I-4", "property": "band gap under pressure", "method": {"name": "r²SCAN, from cells of slightly less and more volume with the shape and atoms relaxed, at 0 K", "program": "dft", "known_error": "In our tests of r²SCAN on nine mostly stiff crystals without moments, the gap's dE/d ln V was on average 1.0 eV from the measured one and its dE/dP 7 meV per GPa, though a soft crystal's error per GPa can be many times that."}, "notes": ["The remaining notes are on the crystal's structure and ground state.", "The gap in r²SCAN is typically 20 to 30% too narrow, by our tests."], "caution": "The crystal's structure or ground state is in some doubt; see the notes after the results.", "values": {"gap_slope_with_pressure_meV_per_GPa": 70.1, "gap_slope_with_log_volume_eV": -3.23, "least_direct_gap_slope_with_log_volume_eV": -3.23, "hydrostatic_bulk_modulus_GPa": 46.0}, "structure": {"cell": {"a": 5.456, "c": 11.304}, "sites": [["Zn", "2a", 0, 0, 0], ["Ga", "2c", 0, 0.5, 0.25], ["Al", "2d", 0, 0.5, 0.75], ["Se", "8g", 0.2343, 0.2373, 0.6211]], "relaxed_in": "r²SCAN", "starting_structure": "a calculated one from the Alexandria database"}, "ground_state": {"method": "r²SCAN", "program": "dft", "energy_above_hull_meV_per_atom": 10, "band_gap_eV": 2.06, "magnetic_order": "none"}, "notes_on_the_results": {"notes": ["With 2% less and more volume (steps of 0.02 in ln V), and the shape and atoms relaxed, the pressure changes by +0.96 and −0.88 GPa, which is a bulk modulus of 46.0 GPa. Each 1% of volume changes a by 0.29% and c by 0.41%.", "The r²SCAN gap changes by +64 meV when squeezed and by −65 meV when stretched, so dE/d ln V is −3.23 eV and dE/dP is 70.1 meV per GPa.", "The gap stays direct, so the least direct gap has nearly the same slope.", "The remaining notes are on the crystal's structure and ground state.", "Another structure of this formula, one from OQMD in space group I-4 too but with its atoms arranged differently, lies 9 meV per atom below the crystal."]}, "run_times": {"this_property": ["r²SCAN relaxation in a fixed cell, 5 runs (7 atoms, 245 k-points): from 8 s (2 steps) to 10 s (3 steps) on 16 vCPUs (AMD EPYC), summing to 46 s.", "r²SCAN single point with band energies, 3 runs (7 atoms, 75 k-points, bands at 24 k-points): 11 to 12 s each on 4 vCPUs (AMD EPYC), summing to 35 s.", "Together these used 15 vCPU-minutes."]}}